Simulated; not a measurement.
{"formula": "Ni3Cu", "space_group": "I4/mmm", "property": "magnetocrystalline anisotropy and orbital moments", "method": {"name": "r²SCAN with spin–orbit coupling, in the projected form, by second variation, summed by tetrahedra, without the spins' canting", "program": "dft", "known_error": "On 20 ferromagnetic metals in our tests, given their measured structures and orders, it had the measured easy direction for 16 and the anisotropy constant within a factor of two for 10, but another order can reverse its sign. r²SCAN has no unique form for spins that can tilt. On 60 random magnets with small cells, in the DFT code but with smearing, older PAW data and coarser k-meshes, the spin–orbit part in its multicollinear form, which we trust less, differed from the projected form's by a median of 21%, and had the other sign for 6."}, "notes": ["The anisotropy is for 0 K, and includes the dipolar energy. We haven't tested the orbital moments against measurements.", "An element's sites are numbered as they come in the structure.", "The remaining notes are on the crystal's structure and ground state.", "r²SCAN can give a metal moments that are too large, or that the real one lacks, and can choose the wrong order."], "caution": "The crystal's structure or ground state is in some doubt; see the notes after the results.", "structure": {"cell": {"a": 3.499, "c": 13.986}, "sites": [["Ni", "4c", 0, 0.5, 0], ["Ni", "4d", 0, 0.5, 0.25], ["Ni", "4e", 0, 0, 0.1255], ["Cu", "4e", 0, 0, 0.3751]], "relaxed_in": "r²SCAN", "starting_structure": "a calculated one from the Alexandria database"}, "values": {"anisotropy_constant_MJ_per_m3": -0.32, "anisotropy_energy_meV_per_magnetic_atom": -0.029, "easy_plane_at_right_angles_to": "c", "direction_is_clear_of_the_k_point_error": true, "field_that_turns_it_out_of_the_plane_T": 1.6, "spin_magnetisation_T": 0.49, "orbital_moments_μB": {"spins along c": {"Ni1": 0.045, "Ni2": 0.043, "Ni3": 0.05, "Cu": 0.004}, "spins along a": {"Ni1": 0.048, "Ni2": 0.053, "Ni3": 0.044, "Cu": 0.003}}}, "ground_state": {"method": "r²SCAN", "program": "dft", "energy_above_hull_meV_per_atom": 50, "magnetic_order": "ferromagnetic"}, "notes_on_the_results": {"notes": ["Spin–orbit coupling is added to the collinear state by second variation. In r²SCAN the spin moments within atomic spheres are Ni1 0.64, Ni2 0.66, Ni3 0.66 μB.", "The spins lie in the plane at right angles to c. Along c they cost 0.0287 meV per magnetic atom more, so K = −0.322 MJ/m³, to within about 0.056 from the k-points and how they are summed.", "In meV per magnetic atom, the energy along a less that along c is made of −0.0187 from spin–orbit coupling in second variation with smearing, −0.0099 from removing the smearing and −0.0001 from the dipolar fields between the atoms (without a sample's shape). Half the change in each element's spin–orbit energy is Ni −0.0229, Cu +0.0042. That splits what two elements cause together equally between them, and would add up to the first part if second order were exact. The shares leave out what removing the smearing adds, so they are at best a rough guide to which element causes the anisotropy.", "Orbital moments are means over a site's atoms, projected on orthogonalised (Löwdin) atomic orbitals, in second variation, and positive where parallel to the atom's spin.", "As a magnet it has no easy axis, and so no magnetic hardness.", "The dipolar part is summed over the spin density of the run without spin–orbit coupling. It leaves out each atom's field on itself, taking an atom to be all the points that lie nearest to it.", "In its projected form, r²SCAN sees the spin density only along the direction that is being tested, so a tilt of the spins away from that direction has no exchange field. Symmetry lets the spins cant when they lie along some of these directions. The projected form leaves out the energy of that canting, which can exceed the whole anisotropy, and reverse its sign.", "The finest k-mesh has 4,096 points. The directions' energies are summed on it by tetrahedra, which have no smearing but converge more slowly with the k-mesh. The density, the spin and orbital moments and the elements' shares have a Gaussian smearing of 0.1 eV. The PAW data and the cutoff, of 528 eV, are the defaults of the DFT code.", "The remaining notes are on the crystal's structure and ground state.", "Another structure of this formula, one from Alexandria in space group R-3m, lies 24 meV per atom below the crystal."]}, "run_times": {"this_property": ["r²SCAN single point (8 atoms, 512 k-points, spin-polarised): 18 s on 4 vCPUs (Intel Xeon).", "NumPy and SciPy, dipolar sum over the spin density: 3 s on 4 vCPUs (Intel Xeon).", "r²SCAN single point with force-theorem magnetic anisotropy, continued from the converged state, 2 runs (8 atoms, 512 k-points, spin-polarised): 60 s and 3.0 min (4,096-point k-mesh for the non-self-consistent bands) on 4 vCPUs (Intel Xeon).", "Together these used 17 vCPU-minutes."]}}